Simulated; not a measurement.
{"formula": "Hf2Ni3PdAl2", "space_group": "P-4m2", "property": "plasma frequency and Fermi velocity", "method": {"name": "r²SCAN", "program": "The DFT code and BoltzTraP2 26.3.1", "known_error": "In our tests on 28 metals, its plasma frequencies missed the measured ones by 13% in the median and were mostly too high, most of all in the magnets Fe and FeSn, at 1.7 and 2.6 times the measured."}, "notes": ["BoltzTraP2 interpolated the bands from 168 irreducible k-points. The sums over the Fermi surface are at 300 K, without spin–orbit coupling. The plasma frequency is Drude's, unscreened. All electrons are taken to have one mean free path λ, which isn't calculated. Correlations that make electrons heavier are left out."], "values": {"plasma_frequency_eV": 4.48, "rms_fermi_velocity_1e5_m_per_s": 4.09, "resistivity_times_mean_free_path_1e-16_ohm_m2": 10.6, "lowest_plasma_frequency_eV": 4.47, "highest_plasma_frequency_eV": 4.49, "resistivity_times_mean_free_path_along_best_axis_1e-16_ohm_m2": 10.5, "resistivity_times_mean_free_path_along_worst_axis_1e-16_ohm_m2": 10.7}, "structure": {"cell": {"a": 4.323, "c": 6.185}, "sites": [["Hf", "2g", 0, 0.5, 0.238], ["Ni", "1a", 0, 0, 0], ["Ni", "1b", 0.5, 0.5, 0], ["Ni", "1c", 0.5, 0.5, 0.5], ["Pd", "1d", 0, 0, 0.5], ["Al", "2g", 0, 0.5, 0.7547]], "relaxed_in": "r²SCAN", "starting_structure": "a calculated one from the Open Quantum Materials Database"}, "ground_state": {"method": "r²SCAN", "program": "dft", "energy_above_hull_meV_per_atom": 38, "magnetic_order": "none"}, "notes_on_the_results": {"notes": ["The plasma frequency is 4.49 eV in the ab plane and 4.47 along c, with a root mean square of 4.48. On their own k-mesh, these sums have 0.66 states per eV and atom at the Fermi level.", "The resistivity times λ is 10.5 × 10⁻¹⁶ Ω m² in the ab plane and 10.7 along c, with a harmonic mean of 10.6."]}, "run_times": {"this_property": ["r²SCAN single point with band energies, 2 runs (8 atoms, 392 k-points): 24 s (bands at 75 k-points) and 34 s (bands at 168 k-points) on 4 vCPUs (Intel Xeon).", "r²SCAN single point with band energies (8 atoms, 392 k-points, bands at 320 k-points): 19 s on 16 vCPUs (Intel Xeon).", "BoltzTraP2, band interpolation and Boltzmann transport, 2 runs (8 atoms, 6 bands): 5 s (75 irreducible k-points) and 7 s (168 irreducible k-points) on 4 vCPUs (Intel Xeon).", "Together these used 9.7 vCPU-minutes."]}}